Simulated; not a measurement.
{"formula": "Eu2Rh3Ga9", "space_group": "Cmcm", "property": "relaxed structure and formation energy", "method": {"name": "r²SCAN", "program": "dft", "known_error": "On alloys and other crystals with few anions or none in our tests, it missed measured formation enthalpies by 0.05 eV per atom and volumes by 1.5% on average. Its competing phases and elements may have used any of our builds. Put on one zero, their energies agreed within 0.13 meV per atom in nine of ten, but about one magnetic run in fifty ended in another state."}, "notes": ["A learned potential took the relaxation's first steps, and DFT finished it. No distortion of lower symmetry was looked for, except any that an order of spins or orbitals brings, so the crystal may be unstable against one.", "The hull is built from a list of measured and predicted phases of these elements, in the same method. Most of those were relaxed by a learned potential and then loosely by DFT, which in a few left the potential's cell as it was.", "In our tests the cohesive energies of 22 transition metals missed by 0.4 eV per atom on average, and a compound carries its elements' errors in proportion.", "The states at the Fermi level are averaged over about 0.1 eV.", "A label such as Rh1 counts that element's sites, in the structure's order.", "Our list of phases has no other structure of this formula, so none was compared.", "r²SCAN puts Eu's filled 4f levels too high, which narrows the gap of a compound of divalent Eu or closes it, and its volume can be 5% too small. It also binds trivalent Eu too weakly, by about 0.6 eV for each Eu atom beyond its usual error, in our test against measurement.", "r²SCAN can choose the wrong magnetic order in a metal."], "structure": {"cell": {"a": 12.978, "b": 7.564, "c": 9.735}, "sites": [["Eu", "8g", 0.1648, 0.1665, 0.25], ["Rh", "4a", 0, 0, 0], ["Rh", "8e", 0.3292, 0, 0], ["Ga", "4c", 0, 0.8705, 0.25], ["Ga", "8f", 0, 0.3371, 0.0604], ["Ga", "8g", 0.1037, 0.5604, 0.25], ["Ga", "16h", 0.1645, 0.1701, 0.5728]], "relaxed_in": "r²SCAN", "before_relaxation": {"source": "a calculated one from the Materials Project", "space_group": "Cmcm", "cell": {"a": 12.976, "b": 7.578, "c": 9.778}, "sites": [["Eu", "8g", 0.1643, 0.1659, 0.25], ["Rh", "4a", 0, 0, 0], ["Rh", "8e", 0.329, 0, 0], ["Ga", "4c", 0, 0.8689, 0.25], ["Ga", "8f", 0, 0.3374, 0.0587], ["Ga", "8g", 0.1038, 0.5603, 0.25], ["Ga", "16h", 0.1643, 0.1707, 0.5715]]}}, "values": {"formation_energy_eV_per_atom": -0.684, "energy_above_hull_meV_per_atom": 0, "cohesive_energy_eV_per_atom": 3.99, "band_gap_eV": 0.0, "states_at_fermi_level_per_eV_per_atom": 0.53, "unenhanced_sommerfeld_coefficient_mJ_per_K2_per_mol_of_atoms": 1.25, "density_g_per_cm3": 8.62, "volume_Å3_per_atom": 17.07, "magnetic_order": "antiferromagnetic", "kind_of_order_is_decided_in_this_method": true, "net_moment_μB_per_formula_unit": 0.0, "dimensions_of_bonding": 3, "is_polar": false, "nearest_neighbours_Å": {"Rh–Ga": 2.59, "Eu–Ga": 3.07}, "neighbours": {"Eu": "11 Ga at 3.07 to 3.14 Å and 6 Rh (2 at 3.47, 2 at 3.48 and 2 at 3.51 Å)", "Rh1 and Rh2": "8 Ga at 2.59 to 2.62 Å and 4 Eu at 3.47 to 3.51 Å", "Ga1 and Ga3": "2 Rh at 2.62 Å, 6 Ga at 2.69 to 2.84 Å and 2 Eu at 3.08 to 3.11 Å", "Ga2": "3 Rh (2 at 2.60 and 1 at 2.62 Å), 5 Ga (1 at 2.73, 2 at 2.80 and 2 at 2.84 Å) and 2 Eu at 3.11 Å", "Ga4": "3 Rh (2 at 2.59 and 1 at 2.60 Å), 5 Ga at 2.76 to 2.94 Å and 3 Eu (1 at 3.07, 1 at 3.08 and 1 at 3.14 Å)"}, "lowest_mixture_of_other_formulas": [{"formula": "Eu3Ga8", "space_group": "Immm", "share_of_atoms": 0.407, "formation_energy_eV_per_atom": -0.585, "structure_is_from": "the Materials Project"}, {"formula": "Rh3Ga5", "space_group": "P-1", "share_of_atoms": 0.402, "formation_energy_eV_per_atom": -0.633, "structure_is_from": "the Materials Project"}, {"formula": "EuRh2Ga3", "space_group": "Cmcm", "share_of_atoms": 0.191, "formation_energy_eV_per_atom": -0.761, "structure_is_by_analogy": true}], "energy_above_that_mixture_meV_per_atom": -46}, "notes_on_the_results": {"notes": ["The formation energy is relative to distorted bcc Eu (antiferromagnetic in r²SCAN), fcc Rh and α-Ga.", "The relaxed crystal is itself among the listed phases, one from the Materials Project, and the Materials Project or the COD lists a sample in its space group."]}, "run_times": {"relaxation_and_ground_state": ["The learned potential PET-OMat, first guess at the structure, which DFT may not use (28 atoms): 9 s on 4 vCPUs (Intel Xeon).", "r²SCAN single point (28 atoms, 3×3×3 k-mesh, spin-polarised): 54 s on 4 vCPUs (Intel Xeon).", "r²SCAN single point, 20 runs (spin-polarised): from 24 s (28 atoms, 84 k-points, light settings) to 2.5 min (56 atoms, 42 k-points, light settings) on 16 vCPUs, summing to 20 min.", "r²SCAN relaxation, 2 runs (28 atoms, spin-polarised): 47 s (96 k-points, 5 steps) and 2.1 min (192 k-points, 4 steps) on 16 vCPUs (AMD EPYC).", "r²SCAN single point with band energies (28 atoms, 192 k-points, bands at 106 k-points, spin-polarised): 2.4 min on 16 vCPUs (AMD EPYC).", "Together these used 6.9 vCPU-hours."]}}